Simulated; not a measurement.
{"formula": "Rb6HgS4", "space_group": "P6_3mc", "property": "phonon spectrum", "method": {"name": "harmonic phonons by finite displacements in r²SCAN+rVV10", "program": "The DFT code for the forces and phonopy 4.13 for the interpolation, with our own scripts for the force constants and sums", "known_error": "In our tests of r²SCAN on insulators without moments, the highest optical frequency at Γ, without any longitudinal shift, was typically 1.3% from the measured one (91 crystals) and the entropy at 298 K 1.2% (62), with nine in ten within about 6 and 4%, but one soft polar mode was 30% too low."}, "notes": ["The force constants are from frozen waves at 4 distinct wavevectors, on a superlattice that is at least 15 Å across.", "The LO–TO splitting is from Born charges and ε∞ found by perturbation theory with r²SCAN.", "The sums over the modes are given whether or not the crystal survives to each temperature, and leave out anharmonicity and thermal expansion.", "An instability between the calculated wavevectors could be missed, as could a weak one to a uniform strain.", "The Debye temperature is that of a Debye spectrum with the same mean frequency, and can lie far from the usual one, which rests on the sound waves.", "The dispersion's lines are in the reciprocal axes of the conventional cell, and run from Γ up to the wave that doubles the primitive cell. A point with * is interpolated, which is least sure for the lowest branches, and can make a real mode imaginary. At ζ = 0 the longitudinal modes have their shift for that direction.", "The values leave out spin–orbit coupling.", "The remaining notes are on the crystal's structure and ground state.", "The gap in r²SCAN+rVV10 is typically 20 to 30% too narrow, by our tests."], "values": {"has_imaginary_modes": false, "highest_frequency_cm-1": 251, "optical_frequencies_at_gamma_cm-1": [42, 42, 44, 47, 47, 49, 49, 54, 55, 55, 56, 56, 64, 64, 64, 64, 70, 70, 70, 72, 72, 73, 74, 77, 78, 79, 81, 81, 82, 82, 86, 87, 87, 97, 102, 102, 102, 104, 104, 145, 145, 146, 146, 151, 156, 156, 157, 157, 160, 160, 161, 169, 169, 176, 176, 209, 210, 210, 210, 214, 214, 249, 250], "frequencies_at_zone_boundary_cm-1": {"M": [24, 25, 34, 35, 46, 46, 48, 48, 50, 50, 54, 54, 57, 58, 58, 61, 63, 64, 66, 67, 67, 69, 71, 71, 73, 77, 77, 79, 79, 80, 83, 84, 85, 87, 90, 91, 93, 95, 97, 99, 104, 105, 144, 147, 147, 147, 154, 154, 154, 157, 158, 162, 164, 164, 167, 184, 185, 185, 208, 210, 211, 213, 215, 239, 250, 250], "A": [26, 26, 26, 26, 41, 41, 41, 41, 42, 42, 54, 54, 54, 54, 59, 59, 66, 66, 66, 66, 67, 67, 67, 67, 73, 73, 73, 73, 76, 76, 82, 82, 86, 86, 86, 86, 99, 99, 108, 108, 108, 108, 145, 145, 145, 145, 157, 157, 158, 158, 158, 158, 174, 174, 174, 174, 182, 182, 212, 212, 212, 212, 219, 219, 251, 251], "L": [32, 32, 32, 32, 35, 35, 38, 38, 50, 50, 53, 53, 54, 54, 58, 58, 64, 64, 66, 66, 71, 71, 72, 72, 75, 75, 76, 76, 78, 78, 83, 83, 89, 89, 90, 90, 91, 91, 101, 101, 104, 104, 145, 145, 146, 146, 154, 154, 156, 156, 160, 160, 173, 173, 177, 177, 188, 188, 207, 207, 211, 211, 225, 225, 251, 251]}, "dispersion_cm-1": {"(ζ, 0, 0)": {"ζ = 0": [0, 0, 0, 42, 42, 44, 47, 47, 49, 49, 55, 55, 56, 56, 56, 64, 64, 64, 65, 70, 70, 70, 72, 72, 73, 74, 77, 78, 79, 81, 82, 82, 82, 86, 87, 87, 97, 102, 102, 102, 104, 104, 145, 146, 146, 148, 151, 156, 157, 157, 160, 160, 161, 169, 169, 176, 176, 188, 209, 210, 210, 210, 214, 243, 249, 250], "ζ = 1/4*": [15, 15, 29, 39, 41, 45, 46, 49, 49, 51, 51, 53, 55, 58, 60, 61, 65, 65, 66, 67, 68, 70, 70, 71, 74, 77, 77, 78, 80, 82, 83, 84, 86, 86, 87, 88, 93, 99, 100, 101, 104, 105, 145, 146, 147, 147, 152, 155, 156, 158, 159, 161, 162, 166, 167, 180, 181, 186, 209, 210, 210, 212, 214, 241, 250, 250], "ζ = 1/2": [24, 25, 34, 35, 46, 46, 48, 48, 50, 50, 54, 54, 57, 58, 58, 61, 63, 64, 66, 67, 67, 69, 71, 71, 73, 77, 77, 79, 79, 80, 83, 84, 85, 87, 90, 91, 93, 95, 97, 99, 104, 105, 144, 147, 147, 147, 154, 154, 154, 157, 158, 162, 164, 164, 167, 184, 185, 185, 208, 210, 211, 213, 215, 239, 250, 250]}, "(ζ, ζ, 0)": {"ζ = 0": [0, 0, 0, 42, 42, 44, 47, 47, 49, 49, 55, 55, 56, 56, 56, 64, 64, 64, 65, 70, 70, 70, 72, 72, 73, 74, 77, 78, 79, 81, 82, 82, 82, 86, 87, 87, 97, 102, 102, 102, 104, 104, 145, 146, 146, 148, 151, 156, 157, 157, 160, 160, 161, 169, 169, 176, 176, 188, 209, 210, 210, 210, 214, 243, 249, 250], "ζ = 1/3*": [29, 29, 34, 36, 36, 46, 49, 52, 52, 52, 52, 55, 56, 57, 57, 60, 60, 63, 67, 69, 69, 70, 72, 72, 72, 78, 78, 79, 79, 81, 82, 82, 84, 87, 89, 89, 93, 93, 99, 99, 105, 105, 146, 146, 146, 148, 153, 153, 155, 155, 159, 164, 165, 165, 165, 185, 185, 186, 208, 208, 212, 212, 214, 240, 250, 250], "ζ = 1/2": [24, 25, 34, 35, 46, 46, 48, 48, 50, 50, 54, 54, 57, 58, 58, 61, 63, 64, 66, 67, 67, 69, 71, 71, 73, 77, 77, 79, 79, 80, 83, 84, 85, 87, 90, 91, 93, 95, 97, 99, 104, 105, 144, 147, 147, 147, 154, 154, 154, 157, 158, 162, 164, 164, 167, 184, 185, 185, 208, 210, 211, 213, 215, 239, 250, 250]}, "(0, 0, ζ)": {"ζ = 0": [0, 0, 0, 42, 42, 44, 47, 47, 49, 49, 55, 55, 55, 56, 56, 64, 64, 64, 65, 70, 70, 70, 72, 72, 73, 75, 77, 78, 79, 81, 81, 82, 82, 86, 87, 87, 97, 102, 102, 102, 104, 104, 145, 145, 146, 146, 156, 156, 157, 157, 160, 160, 161, 169, 169, 176, 176, 195, 210, 210, 210, 214, 214, 234, 249, 250], "ζ = 1/4*": [16, 16, 27, 39, 39, 41, 41, 44, 46, 46, 52, 52, 55, 57, 57, 63, 65, 65, 65, 68, 69, 69, 69, 69, 69, 72, 74, 78, 78, 78, 79, 85, 85, 87, 87, 93, 93, 100, 104, 104, 107, 107, 145, 145, 146, 146, 156, 156, 157, 157, 159, 159, 169, 171, 171, 176, 176, 191, 211, 211, 212, 214, 214, 229, 250, 251], "ζ = 1/2": [26, 26, 26, 26, 41, 41, 41, 41, 42, 42, 54, 54, 54, 54, 59, 59, 66, 66, 66, 66, 67, 67, 67, 67, 73, 73, 73, 73, 76, 76, 82, 82, 86, 86, 86, 86, 99, 99, 108, 108, 108, 108, 145, 145, 145, 145, 157, 157, 158, 158, 158, 158, 174, 174, 174, 174, 182, 182, 212, 212, 212, 212, 219, 219, 251, 251]}}, "density_of_states": {"bin_width_cm-1": 20, "percent_of_modes": [1, 7, 16, 21, 14, 5, 0, 14, 7, 4, 7, 2, 3]}, "mean_frequency_cm-1": 109, "mean_frequency_by_element_cm-1": {"Rb": 76, "Hg": 63, "S": 171}, "debye_temperature_of_the_mean_frequency_K": 210, "widest_gap_cm-1": 35, "branch_groups": [{"branches": 42, "range_cm-1": [0, 109], "kinetic_energy_percent": {"Rb": 81, "Hg": 14}}, {"branches": 16, "range_cm-1": [144, 195], "kinetic_energy_percent": {"S": 87, "Rb": 12}}, {"branches": 8, "range_cm-1": [206, 251], "kinetic_energy_percent": {"S": 95}}], "zero_point_energy_meV_per_atom": 20.3, "vibrational_free_energy_meV_per_atom": {"50 K": 19, "100 K": 11, "200 K": -19, "298 K": -61, "600 K": -233, "1000 K": -521}, "vibrational_entropy_J_per_K_mol_atoms": {"50 K": 9.2, "100 K": 20.7, "200 K": 35.9, "298 K": 45.4, "600 K": 62.6, "1000 K": 75.3}, "isochoric_heat_capacity_J_per_K_mol_atoms": {"50 K": 13.1, "100 K": 19.9, "200 K": 23.4, "298 K": 24.2, "600 K": 24.8, "1000 K": 24.9}, "isochoric_specific_heat_at_298_K_J_per_g_K": 0.316, "mean_on_site_force_constant_N_per_m": {"Rb": 33, "Hg": 65, "S": 60}, "rms_displacement_along_one_axis_at_298_K_Å": {"Rb": 0.162, "Hg": 0.138, "S": 0.142}, "rms_displacement_along_one_axis_at_0_K_Å": {"Rb": 0.056, "Hg": 0.041, "S": 0.061}, "rms_displacement_by_axis_at_298_K_Å": {"Rb": {"c": 0.172, "perpendicular to c": 0.157}, "Hg": {"c": 0.15, "perpendicular to c": 0.131}, "S": {"c": 0.15, "perpendicular to c": 0.138}}}, "structure": {"cell": {"a": 10.343, "c": 7.876}, "sites": [["Rb", "6c", 0.1488, 0.8512, 0], ["Rb", "6c", 0.4732, 0.5268, 0.3212], ["Hg", "2b", "1/3", "2/3", 0.6987], ["S", "2b", "1/3", "2/3", 0.0344], ["S", "6c", 0.1937, 0.8063, 0.5999]], "relaxed_in": "r²SCAN+rVV10", "starting_structure": "a calculated one from the Materials Project"}, "ground_state": {"method": "r²SCAN+rVV10", "program": "dft", "energy_above_hull_meV_per_atom": 0, "magnetic_order": "none"}, "notes_on_the_results": {"notes": ["The optical frequencies at Γ are without the shift of the longitudinal modes, which takes none above the highest.", "The zone's boundary is listed only where a wave doubles the cell. The softest mode there has 54% of its kinetic energy on Rb, 33% on Hg and 13% on S, and moves the atoms mostly perpendicular to c."]}, "run_times": {"this_property": ["r²SCAN+rVV10 single point (22 atoms, 48 k-points): 47 s on 4 vCPUs (AMD EPYC).", "r²SCAN+rVV10 single point, 62 runs: from 17 s (22 atoms, 48 k-points) to 50 s (44 atoms, 24 k-points) on 16 vCPUs (AMD EPYC), summing to 38 min.", "r²SCAN DFPT permittivity and Born charges with their ground state (22 atoms, 36 k-points, further k-points of its own for the field's response): 36 s on 16 vCPUs (AMD EPYC).", "phonopy, phonon spectrum and thermal properties from given force constants (22 atoms): 4 s on 4 vCPUs (AMD EPYC).", "phonopy, phonon density of states from given force constants (22 atoms): 2 s on 4 vCPUs (AMD EPYC).", "phonopy, phonon dispersion from given force constants (22 atoms): 1 s on 4 vCPUs (AMD EPYC).", "Together these used 10 vCPU-hours."]}}